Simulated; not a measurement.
{"formula": "Ba3SiO5", "space_group": "I4/mcm", "property": "point defect", "of": {"defect": "V on Si's site"}, "method": {"name": "HSE06 supercell at one k-point, with the atoms held where r²SCAN left them after a search in PBEsol, and corrected for its size", "program": "VASP 6.6.1, with our DFT code for the band gap and the permittivities, and pydefect 0.10.1 for the correction", "known_error": "Twelve levels of V to Ni in five semiconductors, none an oxide or halide, lay 0.2 eV too near the valence band on average and up to 0.75."}, "notes": ["Charges from +2 to −3 were calculated, in a supercell of 72 atoms whose images lie 10.3 Å apart. There, at one mean-value k-point, away from Γ, VASP relaxed 25 defect structures with PBEsol, and then, with r²SCAN, the best at each charge that the defect held. A relaxation stops, often at its first step in the second functional, once it is predicted to gain under 4 meV more in the first or 8 meV in the second, and that gain is counted. One that runs out of steps may have up to 50 meV left. The size correction (after Kumagai and Oba) uses a static permittivity of 20 to 28 by axis.", "VASP then ran HSE06 on six of the defect's structures and on the perfect cell, with the atoms held. Those are the states that were stable in r²SCAN or might become so, and the hybrid hasn't tested any other charge. The valence-band top is the perfect cell's highest level, moved by r²SCAN's step from its k-point to the true top, and the gap of 5.0 eV is HSE06's by our DFT code.", "The remaining notes are on the crystal's structure and ground state.", "The gap in r²SCAN is typically 20 to 30% too narrow, by our tests."], "caution": "Some of these results are doubtful; see the notes after them.", "values": {"stable_charges": null, "transition_levels": null}, "structure": {"cell": {"a": 7.299, "c": 11.273}, "sites": [["Ba", "4a", 0, 0, 0.25], ["Ba", "8h", 0.1824, 0.6824, 0], ["Si", "4b", 0, 0.5, 0.25], ["O", "4c", 0, 0, 0], ["O", "16l", 0.1272, 0.6272, 0.3373]], "relaxed_in": "r²SCAN", "starting_structure": "a measured one from the Crystallography Open Database"}, "ground_state": {"method": "r²SCAN", "program": "our DFT code", "energy_above_hull_meV_per_atom": 0, "magnetic_order": "none"}, "notes_on_the_results": {"notes": ["Its levels in HSE06 aren't settled, since not every run finished soundly.", "Counting from the valence-band top, the study from r²SCAN's energies, in the same gap, has (+1/0) at 2.81 eV; (0/−1) at 3.63 eV; (−1/−2) at 4.53 eV.", "These further numbers aren't settled. By HSE06's own states, at +1, 0, −1, −2 and −3, (+1/0) lies 2.41 eV above the valence-band top, (0/−1) lies 1.62 eV below the conduction-band bottom and (−1/−2) lies 0.40 eV below the conduction-band bottom."]}, "run_times": {"this_property": ["Our DFT code, r²SCAN single point (18 atoms, 32 k-points): 8 s on 4 vCPUs (AMD EPYC).", "Our DFT code, HSE06 single point with band energies (18 atoms, 16 k-points, bands at 1 k-point): 31 s on 16 vCPUs (AMD EPYC).", "Our DFT code, r²SCAN single point with band energies (18 atoms, 75 k-points, bands at 4 k-points): 6 s on 4 vCPUs (AMD EPYC).", "Our DFT code, r²SCAN DFPT Γ-point phonons, permittivity and Born charges with their ground state (18 atoms, 32 k-points, 32-point k-mesh for the density and further k-points of its own for the field's response): 26 s on 16 vCPUs (AMD EPYC).", "pydefect, finite-size charge corrections, 32 runs: 2 to 3 s each on 4 vCPUs, summing to 74 s.", "Its runs, timed or not, include those on the perfect crystal, and the semilocal search for the defect's structures."]}}